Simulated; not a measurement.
{"formula": "Cs2BeHfSe4", "space_group": "Fddd", "property": "relaxed structure and formation energy", "method": {"name": "r²SCAN+rVV10", "program": "dft"}, "notes": ["A learned potential took the relaxation's first steps, and DFT finished it. No distortion of lower symmetry was looked for, except any that an order of spins or orbitals brings, so the crystal may be unstable against one.", "The values with spin–orbit coupling rest on a further run, with no atom moved. All the others leave it out.", "The hull is built from a list of measured and predicted phases of these elements, in the same method. Most of those were relaxed by a learned potential and then loosely by DFT, which in a few left the potential's cell as it was.", "In our tests the cohesive energies of 22 transition metals missed by 0.4 eV per atom on average, and a compound carries its elements' errors in proportion.", "The formation energy is relative to bcc Cs, hcp Be, hcp Hf and trigonal Se.", "Our list of phases has no other structure of this formula, so none was compared.", "The gap in r²SCAN+rVV10 is typically 20 to 30% too narrow, by our tests."], "structure": {"origin_choice": 2, "cell": {"a": 5.88, "b": 14.335, "c": 25.603}, "sites": [["Cs", "16g", 0.125, 0.125, 0.4481], ["Be", "8a", 0.125, 0.125, 0.125], ["Hf", "8b", 0.125, 0.125, 0.625], ["Se", "32h", 0.1007, 0.2819, 0.3229]], "relaxed_in": "r²SCAN+rVV10", "before_relaxation": {"source": "a calculated one from the Alexandria database", "space_group": "Fddd", "origin_choice": 2, "cell": {"a": 5.901, "b": 14.986, "c": 26.382}, "sites": [["Cs", "16g", 0.125, 0.125, 0.4479], ["Be", "8a", 0.125, 0.125, 0.125], ["Hf", "8b", 0.125, 0.125, 0.625], ["Se", "32h", 0.0993, 0.2849, 0.3242]]}}, "values": {"formation_energy_eV_per_atom": -1.4, "energy_above_hull_meV_per_atom": 53, "cohesive_energy_eV_per_atom": 4.27, "band_gap_eV": 2.82, "gap_is_direct": false, "least_direct_gap_eV": 2.89, "density_g_per_cm3": 4.74, "volume_Å3_per_atom": 33.72, "magnetic_order": "none", "formation_energy_with_spin_orbit_eV_per_atom": -1.4, "band_gap_with_spin_orbit_eV": 2.8, "least_direct_gap_with_spin_orbit_eV": 2.88, "dimensions_of_bonding": 3, "is_polar": false, "nearest_neighbours_Å": {"Be–Se": 2.31, "Hf–Se": 2.48, "Cs–Se": 3.63}, "neighbours": {"Cs": "8 Se at 3.63 to 3.92 Å", "Be": "4 Se at 2.31 Å and 2 Hf at 2.94 Å [BeSe₄ tetrahedron]", "Hf": "4 Se at 2.48 Å and 2 Be at 2.94 Å [HfSe₄ tetrahedron, angles 99 to 115°]", "Se": "1 Be at 2.31 Å, 1 Hf at 2.48 Å and 4 Cs at 3.63 to 3.92 Å"}, "lowest_mixture_of_other_formulas": [{"formula": "Cs2HfSe3", "space_group": "Cmcm", "share_of_atoms": 0.75, "formation_energy_eV_per_atom": -1.623, "structure_is_by_analogy": true}, {"formula": "BeSe", "space_group": "F-43m", "share_of_atoms": 0.25, "formation_energy_eV_per_atom": -0.943, "structure_is_from": "the Materials Project"}], "energy_above_that_mixture_meV_per_atom": 53}, "notes_on_the_results": {"notes": ["Through its 4 Se, Be shares edges with 2 Hf. Through its 4 Se, Hf shares edges with 2 Be. That count leaves out Cs.", "No moments survive from a start with parallel spins.", "The band gap is indirect, from Γ to a point near k = (0.07, 1, 1). The least direct gap lies at Γ. Here k is in the reciprocal axes of the conventional cell."], "on_the_method": {"known_error": "On compounds with a large volume per atom in our tests, it missed measured formation enthalpies by 0.06 eV per atom and volumes by 1.7% on average. Its competing phases and elements may have used any of our builds. Put on one zero, their energies agreed within 0.13 meV per atom in nine of ten, but about one magnetic run in fifty ended in another state."}}, "run_times": {"relaxation_and_ground_state": ["The learned potential PET-MAD, first guess at the structure, which DFT may not use (16 atoms): 12 s on 4 vCPUs (AMD EPYC).", "r²SCAN+rVV10 single point, 2 runs (16 atoms): 16 s (15 k-points) and 28 s (20 k-points, spin-polarised) on 4 vCPUs (Intel Xeon).", "r²SCAN+rVV10 single point (16 atoms, 80 k-points): 13 s on 16 vCPUs (Intel Xeon).", "r²SCAN+rVV10 relaxation (16 atoms, 20 k-points, 6 steps): 21 s on 16 vCPUs (Intel Xeon).", "r²SCAN+rVV10 single point with band energies (16 atoms, 20 k-points, bands at 45 k-points): 13 s on 16 vCPUs (Intel Xeon).", "r²SCAN+rVV10 single point with band energies, 2 runs (16 atoms, 20 k-points): 19 s (bands at 8 k-points) and 19 s (bands at 10 k-points) on 4 vCPUs (Intel Xeon).", "r²SCAN+rVV10+SOC single point with band energies (16 atoms, 15 k-points, bands at 8 k-points): 26 s on 16 vCPUs (Intel Xeon).", "Together these used 26 vCPU-minutes."]}}